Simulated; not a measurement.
{"formula": "K2SiF6", "space_group": "P6_3mc", "property": "surface energy and band edges", "of": {"face": "(0 0 0 1)", "terminations": ["K, with 3 F at 0.12 Å beneath it as cut", "K, with 3 F at 0.48 Å beneath it as cut"]}, "method": {"name": "r²SCAN on a slab", "program": "dft"}, "notes": ["The cut breaks 22.1 K–F (2.82 to 2.86 Å) bonds per nm², for the two new faces together.", "The slab's two sides differ, so its energy and stress are their means, and any pair of numbers is in the order of the terminations.", "The slab is bare and stoichiometric. A learned potential (PET-OMat) chose its cut.", "The remaining notes are on the crystal's structure and ground state.", "The gap of a halide in r²SCAN is typically 25 to 35% too narrow, by our tests."], "caution": "Some of these results are doubtful; see the notes after them.", "values": {"mean_surface_energy_J_per_m2": null, "ionisation_energy_eV": null, "electron_affinity_eV": null}, "structure": {"cell": {"a": 5.596, "c": 9.142}, "sites": [["K", "2a", 0, 0, 0], ["K", "2b", "1/3", "2/3", 0.2214], ["Si", "2b", "1/3", "2/3", 0.8393], ["F", "6c", 0.1887, 0.8113, 0.7351], ["F", "6c", 0.4756, 0.5244, 0.9479]], "relaxed_in": "r²SCAN", "starting_structure": "a measured one from the Crystallography Open Database", "slab": {"atoms": 54, "thickness_A": 27.4, "surface_cell": {"a": 5.6, "b": 5.6, "gamma": 120.0}}}, "ground_state": {"method": "r²SCAN", "program": "dft", "energy_above_hull_meV_per_atom": 0, "magnetic_order": "none"}, "notes_on_the_results": {"notes": ["As cut, the slab has an electric field inside, from a polar cut or from charge that passes between its sides, and it wasn't relaxed. Another termination of this face needn't have one. Such a field tilts a slab's levels, and makes its energy depend on its thickness. So its figures are unreliable, and none is given as a value."], "on_the_method": {"known_error": "None applies, since it gives no value."}}, "run_times": {"this_property": ["The learned potential PET-OMat, first guess at the structure, which DFT may not use (18 atoms): 12 s on 4 vCPUs (AMD EPYC).", "The learned potential PET-OMat, screening and relaxations of candidate slabs, 5 runs (at most 128 atoms): from 2.3 min to 8.4 min (both of those: 1 face) on 16 vCPUs (AMD EPYC), summing to 27 min.", "r²SCAN single point, 10 runs (cell with vacuum): from 16 s (54 atoms, 16 k-points) to 2.2 min (162 atoms, 6 k-points) on 16 vCPUs (Intel Xeon), summing to 11 min.", "r²SCAN single point, 6 runs: from 7 s to 35 s (both of those: 18 atoms, 48 k-points) on 4 vCPUs (Intel Xeon), summing to 1.8 min.", "r²SCAN relaxation in a fixed cell, 6 runs (cell with vacuum): from 35 s (54 atoms, 6 k-points, 5 steps) to 2.6 min (108 atoms, 4 k-points, 6 steps) on 16 vCPUs, summing to 9.2 min.", "r²SCAN single point with band energies, 3 runs (cell with vacuum): from 2.2 min (90 atoms, 12 k-points, bands at 18 k-points) to 10 min (162 atoms, 6 k-points, bands at 12 k-points) on 16 vCPUs (Intel Xeon), summing to 15 min.", "r²SCAN single point with band energies, 2 runs (18 atoms, bands at 1 k-point): 6 s (32 k-points) and 7 s (48 k-points) on 4 vCPUs (Intel Xeon).", "HSE06 single point, 4 runs: from 22 s (18 atoms, 32 k-points) to 3.3 min (108 atoms, 2 k-points, cell with vacuum) on 16 vCPUs (Intel Xeon), summing to 8.4 min.", "Together these used 19 vCPU-hours.", "These runs were for 5 cuts of its faces together."]}}